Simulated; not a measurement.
{"formula": "ScPdSb", "space_group": "F-43m", "property": "self-trapping of a carrier as a small polaron", "of": {"carrier": "hole"}, "method": {"name": "r²SCAN supercell at one k-point, searched from several distortions in PBEsol, with the carrier's self-interaction avoided by taking its energy from an orbital of the distorted, neutral cell and its forces from a run with a twentieth of it", "program": "VASP 6.6.1, with our DFT code for the permittivities", "known_error": "In 34 cases in oxides and halides, of which only three were free holes, it agreed with measurement on whether a carrier traps itself."}, "notes": ["A starting distortion around a single atom was calculated for Sc, Pd and Sb. Much of the valence-band top lies on Pd.", "The values leave out spin–orbit coupling."], "caution": "The crystal's structure or ground state is in some doubt; see the notes after the results.", "values": {"trapping_energy_eV": 0.0}, "structure": {"cell": {"a": 6.342}, "sites": [["Sc", "4a", 0, 0, 0], ["Pd", "4c", 0.25, 0.25, 0.25], ["Sb", "4b", 0.5, 0.5, 0.5]], "relaxed_in": "r²SCAN", "starting_structure": "a calculated one from the Materials Project"}, "ground_state": {"method": "r²SCAN", "program": "our DFT code", "energy_above_hull_meV_per_atom": 0, "magnetic_order": "none"}, "notes_on_the_results": {"notes": ["The supercell has 48 atoms, and its images lie 11.0 Å apart. In that cell, at one mean-value k-point, away from Γ, VASP relaxed three starting distortions with PBEsol, in which none bound the hole, and then the likeliest of them with r²SCAN. In r²SCAN, at that k-point, the undistorted cell's highest filled orbital is 51% on Sc, 30% on Pd and 19% on Sb, counting only what lies within spheres about the atoms.", "No self-trapped hole was found. From the likeliest starting structure it spread too far to count as localised in both functionals, even when the forces that it exerts on the atoms were artificially increased. So the trapping energy is given as 0. A large polaron, wider than the cell, isn't ruled out.", "The remaining notes are on the crystal's structure and ground state.", "Without spin–orbit coupling, a narrow gap in r²SCAN of a compound of Sb, Te, Hg or Tl can be too wide as well as too narrow."]}, "run_times": {"this_property": ["Our DFT code, r²SCAN single point (3 atoms, 5×5×5 k-mesh): 5 s on 4 vCPUs (AMD EPYC).", "Our DFT code, r²SCAN DFPT Γ-point phonons, permittivity and Born charges with their ground state (3 atoms, 7×7×7 k-mesh, further k-points of its own for the field's response): 25 s on 4 vCPUs (AMD EPYC)."]}}